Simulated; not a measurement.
{"formula": "NiVO4", "space_group": "C2/m", "property": "pair of antisites", "of": {"defect": "Ni and V on each other's sites", "charge": 0}, "method": {"name": "r²SCAN+U (U = 2.4 eV on Ni and 1 eV on V) supercell, relaxed in a fixed cell", "program": "dft", "known_error": "It wasn't checked against measurement; in our tests larger cells changed it by up to 0.52 eV, and may change it by more where the two atoms aren't neighbours or leave their sites."}, "notes": ["Those differ slightly, which adds to the error of any difference between the runs, and can by itself fail a check.", "Two nearby atoms of unlike elements, from among Ni and V, were exchanged in a ferromagnetic supercell of 96 atoms that repeats every 9.9 Å, and all atoms were relaxed in the fixed cell.", "The remaining notes are on the crystal's structure and ground state.", "r²SCAN+U can choose the wrong magnetic order, or give one to a crystal that really has none."], "caution": "Some of these results are doubtful; see the notes after them.", "structure": {"cell": {"a": 11.467, "b": 3.68, "c": 6.596, "beta": 106.65}, "sites": [["Ni", "4i", 0.2058, 0, 0.3141], ["V", "4i", 0.1039, 0, 0.7407], ["O", "4i", 0.0503, 0, 0.3488], ["O", "4i", 0.1393, 0, 0.9963], ["O", "4i", 0.2596, 0, 0.6488], ["O", "4i", 0.3675, 0, 0.3072]], "relaxed_in": "r²SCAN+U (U = 2.4 eV on Ni and 1 eV on V)", "starting_structure": "a calculated one from the Alexandria database"}, "values": {"energy_to_exchange_two_nearby_atoms_eV": 1.25}, "ground_state": {"method": "r²SCAN+U", "program": "dft", "energy_above_hull_meV_per_atom": 125, "magnetic_order": "ferromagnetic", "kind_of_order_is_decided_in_this_method": false}, "notes_on_the_results": {"notes": ["The cheapest pair is Ni–V (2.95 Å), whose exchange takes 1.25 eV.", "The mean distance to the atoms that were nearest to each site goes from 1.90 to 1.81 Å with V on Ni's site (5 O, which end at 1.67 to 1.90 Å) and from 1.66 to 1.91 Å with Ni on V's site (2 O, which end at 1.83 to 1.99 Å). The only distance that shortens by 0.4 Å or more, to under 3.6 Å, is O–V, from 2.48 to 2.04 Å.", "The exchanged atoms' moments: Ni +1.6 μB, against +1.1 on its own site. Each is counted in a sphere whose size follows the atom's shortest bond, so part of a change can come from that. It changes the crystal's net moment by +4.00 μB.", "With a U, electrons can settle in several states. Those beside the swap weren't fully searched, and no start moved an electron between atoms, so a lower state may have been missed.", "A learned potential (PET-OMat) gave DFT its first guesses. It also pushed the atoms around this pair to look for other minima, and the lowest that it reached in that way led DFT to the form that counts. Also relaxed: Ni–V (3.34 Å), 0.12 eV higher; Ni–V (2.95 Å) from its first guess, 0.16 eV higher. Part of that comparison is only on the relaxation's coarser k-points.", "The remaining notes are on the crystal's structure and ground state.", "The magnetic order is undecided, since the lowest states are too close to rank with confidence.", "The crystal comes out as a metal with its U, which suits insulators: a U favours moments, and an order of charges or orbitals that would open a gap can be missed."]}, "run_times": {"this_property": ["The learned potential PET-OMat, relaxations of a supercell with an antisite pair (96 atoms, 2 defect positions): 1.8 min on 16 vCPUs (AMD EPYC).", "r²SCAN+U relaxation in a fixed cell, 5 runs (96 atoms, 18 k-points, spin-polarised): from 5.8 min (9 steps) to 11 min (8 steps) on 16 vCPUs (AMD EPYC), summing to 46 min.", "r²SCAN+U single point, 10 runs (96 atoms, spin-polarised): from 2.1 min (18 k-points) to 14 min (144 k-points) on 16 vCPUs (AMD EPYC), summing to 47 min.", "r²SCAN+U single point (96 atoms, 144 k-points, spin-polarised): 17 min on 32 vCPUs (AMD EPYC).", "r²SCAN+U single point, 3 runs (96 atoms, 18 k-points, spin-polarised): 13 to 21 min each on 16 vCPUs (AMD EPYC), summing to 52 min.", "r²SCAN+U single point, 2 runs (12 atoms, spin-polarised): 11 s (144 k-points) and 79 s (1,152 k-points) on 4 vCPUs (AMD EPYC 9R45).", "Together these used 48 vCPU-hours.", "Its runs, timed or not, include those on the perfect crystal."]}}